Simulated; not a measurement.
{"formula": "Ba2ZnSi2O7", "space_group": "C2/c", "property": "point defect", "of": {"defect": "Ba on Zn's site"}, "method": {"name": "r²SCAN supercell at one k-point, searched from several starting structures in PBEsol, corrected for its size, and set against HSE06's band edges", "program": "VASP 6.6.1, with our DFT code for the band edges and the permittivity, and pydefect 0.10.1 for the correction"}, "notes": ["Charges from +2 to −4 were calculated, in a supercell of 72 atoms whose images lie 9.6 Å apart. There, at one mean-value k-point, away from Γ, VASP relaxed 26 defect structures with PBEsol, and then, with r²SCAN, the best at each charge that the defect held. A relaxation stops, often at its first step in the second functional, once it is predicted to gain under 4 meV more in the first or 8 meV in the second, and that gain is counted. One that runs out of steps may have up to 50 meV left. The size correction (after Kumagai and Oba) uses a static permittivity of 7.6 to 9.8 by axis.", "An electron that might trap itself beside it wasn't sought. This Ba has its usual valence at a charge of 0, so at −2 the last electrons may be trapped on the host's atoms beside it. Only the nearest neighbours are listed, so longer bonds may be left out.", "The remaining notes are on the crystal's structure and ground state.", "The gap in r²SCAN is typically 20 to 30% too narrow, by our tests."], "caution": "Some of these results are doubtful; see the notes after them.", "structure": {"cell": {"a": 8.44, "b": 10.74, "c": 8.448, "beta": 111.07}, "sites": [["Ba", "8f", 0.2263, 0.0424, 0.4738], ["Zn", "4e", 0, 0.7416, 0.25], ["Si", "8f", 0.1141, 0.2816, 0.1371], ["O", "4e", 0, 0.3333, 0.25], ["O", "8f", 0.0286, 0.3525, 0.9555], ["O", "8f", 0.1093, 0.1323, 0.1322], ["O", "8f", 0.199, 0.1573, 0.7649]], "relaxed_in": "r²SCAN", "starting_structure": "a measured one from the Crystallography Open Database"}, "values": {"stable_charges": null, "transition_levels": null}, "ground_state": {"method": "r²SCAN", "program": "our DFT code", "energy_above_hull_meV_per_atom": 0, "magnetic_order": "none"}, "notes_on_the_results": {"notes": ["The band edges are HSE06's, by our DFT code, 5.9 eV apart. Aligned by the mean electrostatic potential, HSE06's valence-band top lies 0.87 eV below r²SCAN's, and its conduction-band bottom 0.30 eV above r²SCAN's, whose gap is 4.74 eV with the supercell's settings. Unless it is said below, a deep level stays put while those edges move, so its depth changes by that edge's shift.", "The defect's levels aren't settled, since at a charge of −3 and −4 the whole cell rearranged. Started from the same rearrangement, the perfect supercell gains nothing that matters in PBEsol, so the rearrangement is the defect's own, and reaches too far for this cell.", "The study goes on without counting those runs of the defect, so none of the numbers below is settled. That leaves no calculated state at a charge of −3 and −4, though one there may be stable. It may lie far lower, so any formation energy below may be far too high, and any charge beyond those that were calculated is a guess. As the Fermi level rises through the gap, the defect's charge goes from +1 to 0, then −2. (+1/0) lies 0.86 eV above the valence-band top and 5.05 eV below the conduction-band bottom: its hole traps itself on a single O (one with 2 Ba, 1 Si and 1 Zn neighbours). That comes from the closed shell's own orbital, counted from the band edge, which avoids the self-interaction that spreads such a carrier. This level moves with that edge, so HSE06's shift is no part of its depth. This study doesn't try the perfect crystal, which may trap a hole as deeply by itself. (0/−2) lies 5.45 eV above the valence-band top and 0.47 eV below the conduction-band bottom. It takes more than one electron at once (negative U), and there the charge −1 lies 0.13 eV higher.", "At a charge of 0, it has 4 O at 2.46 to 2.51 Å, where Zn had 4 O at 1.96 Å. At a charge of −2, it has 8 O at 2.57 to 3.09 Å, where Zn had 4 O at 1.96 Å, and 3 O atoms have moved 1.1 to 1.3 Å off their sites. At a charge of +1 the defect has the trapped hole. 56% of its orbital is on one O, with 23% in all on two more O and 8% on one Zn nearby. The first O's bond to Si, of 1.62 Å, lengthens by 0.04 Å, its bond to Zn, of 1.93 Å, lengthens by 0.03 Å, and its 2 bonds to Ba, of 2.83 to 2.86 Å, lengthen by between 0.10 and 0.36 Å. The O moves 0.20 Å relative to those neighbours.", "Formation energy, not settled: 2.37 eV with the Fermi level in mid-gap (1.51 eV at the valence-band top and 1.43 eV at the conduction-band bottom), under the conditions of growth that favour the defect most, with chemical potentials, counted from the elements at 0 K, of −3.07 eV for Ba and 0.00 eV for Zn, in equilibrium with solid BaSiO₃ from the Materials Project and solid Ba₂SiO₄ from the Materials Project. Under the conditions that favour it least, it costs 0.73 eV more.", "At a charge of +1 the defect can capture an electron from the conduction-band bottom, which frees 5.05 eV. Its luminescence isn't settled, since its levels aren't, so these numbers are only for information. The atoms then move, by 4.3 amu^½ Å in mass-weighted distance, and give 1.12 eV to phonons, so the emission peaks at 3.93 eV. Of that relaxation, 0.39 eV is the correction for the cell's size, mostly for the ions' polarisation beyond it. The motion and its forces are only those within the cell. By the forces that set off that motion, the phonons' mean energy is 67 meV, and so the Huang–Rhys factor is 17. That makes the band 0.65 eV wide at half its height in the cold, and 0.70 eV at 300 K. The two states' parabolas cross 3.4 eV up, which is the classical barrier to capture without light. Any error in HSE06's gap passes into these energies.", "At a charge of −2, −3 and −4 at least one starting structure didn't settle, or rearranged the whole cell, and is left out.", "These further numbers aren't settled. States at a charge of −3 and −4 aren't counted, since the whole cell rearranged. If they are counted, then by r²SCAN's own states, at 0, −1, −2, −3 and −4, without the trapped one, the uncounted state at a charge of −3 misses being stable by 0.46 eV, and the uncounted state at a charge of −4 misses being stable by 1.64 eV."], "on_the_method": {"known_error": "This sort of defect wasn't checked systematically, but donors' levels deeper than 0.1 eV were 0.4 eV from measured ones on average, and anion vacancies' 0.6 eV; formation energies were 0.5 eV off for Schottky and Frenkel pairs, nearly all in halides, and a like calculation of neutral oxygen vacancies was 0.8 eV off."}}, "run_times": {"this_property": ["Our DFT code, r²SCAN single point (24 atoms, 30 k-points): 13 s on 4 vCPUs (AMD EPYC).", "Our DFT code, HSE06 single point with band energies (24 atoms, 18 k-points, bands at 1 k-point): 77 s on 16 vCPUs (AMD EPYC).", "Our DFT code, r²SCAN single point with band energies (24 atoms, 63 k-points, bands at 4 k-points): 9 s on 16 vCPUs (AMD EPYC).", "Our DFT code, r²SCAN DFPT Γ-point phonons, permittivity and Born charges with their ground state (24 atoms, 30 k-points, further k-points of its own for the field's response): 55 s on 16 vCPUs (Intel Xeon).", "pydefect, finite-size charge corrections, 30 runs: 2 to 8 s each on 4 vCPUs (AMD EPYC), summing to 93 s.", "Its runs, timed or not, include those on the perfect crystal, and any on an element, but not those behind its hull of competing phases."]}}